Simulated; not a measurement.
{"formula": "(C10H10N2)(C4O4)", "space_group": "P-1", "property": "orbital make-up of the electronic states", "method": {"name": "r²SCAN+rVV10, with Löwdin's projections of the states", "program": "our DFT code", "known_error": "In our tests on 61 crystals, our DFT code and VASP agreed within 0.05 eV on a centre and 1 point on a share nine times in ten, but another choice of orbitals often changes a share by 10 to 60% of itself, and typically moves a centre by 0.1 eV, or by 0.3 for an early metal's d and 0.7 for a metal's p."}, "notes": ["Our DFT code projects the states on free atoms' orbitals, made orthogonal by Löwdin's method, and our own script averages over energy, so counts and shares are approximate.", "A shell's centre is the mean energy of the middle 80% of its filled states, over all its element's atoms, and its marks are the means around their 10% and 90% points. Its count includes its share of the bonds, so a formally empty shell has one too.", "Energies are from the valence-band top, and states are counted down to −12 eV. A shell may have gaps between its marks, so its centre is a mean and needn't be a level. Weight in a distant band can pull a mark far out, and the centre too.", "The shares of the highest filled and the lowest empty state are means over any states that are degenerate with them. Those within 0.3 eV can differ, since a flatter band nearby can outweigh that state.", "The rest of the states lies in shells that aren't named, such as most elements' outer s, or in no orbital, as between the atoms.", "The remaining notes are on the crystal's structure and ground state.", "In a crystal of molecules, the gap in r²SCAN+rVV10 was typically 35 to 45% narrower than by G₀W₀ in our tests."], "caution": "Some of these results are doubtful; see the notes after them.", "values": {"filled_shells": {"C 2p": {"electrons_per_atom": 2.6, "centre_eV": -5.09, "lower_mark_eV": -9.8, "upper_mark_eV": -1.5}, "H 1s": {"electrons_per_atom": 0.6, "centre_eV": -6.46, "lower_mark_eV": -10.1, "upper_mark_eV": -3.7}, "O 2p": {"electrons_per_atom": 4.7, "centre_eV": -2.72, "lower_mark_eV": -6.4, "upper_mark_eV": -0.4}, "N 2p": {"electrons_per_atom": 3.4, "centre_eV": -6.48, "lower_mark_eV": -10.8, "upper_mark_eV": -2.4}}, "shares_within_0.3_eV_of_the_valence_band_top_percent": {"O 2p": 72, "C 2p": 25, "N 2p": 1, "the rest": 2}, "shares_within_0.3_eV_of_the_conduction_band_bottom_percent": {"C 2p": 72, "N 2p": 24, "O 2p": 1, "the rest": 3}, "shares_of_the_highest_filled_state_percent": {"O 2p": 74, "C 2p": 23, "N 2p": 2, "the rest": 1}, "shares_of_the_lowest_empty_state_percent": {"C 2p": 72, "N 2p": 24, "the rest": 3}}, "structure": {"cell": {"a": 3.7, "b": 8.577, "c": 9.749, "alpha": 113.36, "beta": 98.19, "gamma": 99.13}, "sites": [["C", "2i", 0.0225, 0.4294, 0.459], ["C", "2i", 0.0815, 0.2585, 0.3626], ["C", "2i", 0.3089, 0.7506, 0.2924], ["C", "2i", 0.3407, 0.8653, 0.1119], ["C", "2i", 0.3955, 0.5996, 0.1969], ["C", "2i", 0.428, 0.7178, 0.0117], ["C", "2i", 0.4566, 0.5806, 0.0532], ["H", "2i", 0.201, 0.9938, 0.3221], ["H", "2i", 0.2482, 0.7721, 0.4031], ["H", "2i", 0.3064, 0.9757, 0.0879], ["H", "2i", 0.4028, 0.4975, 0.2354], ["H", "2i", 0.47, 0.7125, 0.9026], ["O", "2i", 0.0697, 0.1504, 0.4218], ["O", "2i", 0.1389, 0.2323, 0.2333], ["N", "2i", 0.2845, 0.8785, 0.2483]], "relaxed_in": "r²SCAN+rVV10", "starting_structure": "a measured one from the Crystallography Open Database"}, "ground_state": {"method": "r²SCAN+rVV10", "program": "our DFT code", "energy_above_hull_meV_per_atom": 284, "magnetic_order": "none"}, "notes_on_the_results": {"notes": ["What a shell has below the lowest energy that is counted, as in the 2s bands of N, O and F, is left out, so its count can be short. That limit may run through a band here, so the marks and centres of H 1s and N 2p may depend on it.", "The remaining notes are on the crystal's structure and ground state.", "Its volume ends 6% smaller than in the measured structure from which it began. The calculation leaves out thermal and zero-point expansion."]}, "run_times": {"this_property": ["Our DFT code, r²SCAN+rVV10 single point with density of states (30 atoms, 84 k-points, 896-point k-mesh for the density of states): 55 s on 16 vCPUs (AMD EPYC)."]}}